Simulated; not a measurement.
{"formula": "NaFe(PO4)F", "space_group": "Pbcn", "property": "altermagnetism and spin splitting", "method": {"name": "r²SCAN+U (U = 2.5 eV on Fe)", "program": "dft", "known_error": "Its classing of a given order agreed with a second analysis for all 137 antiferromagnets in our tests, so it is as sure as the calculated order and structure."}, "notes": ["The remaining notes are on the crystal's structure and ground state.", "A real form can lie above another if it is made at high pressure or temperature. DFT can also misrank two forms, as r²SCAN puts rutile above anatase, and hcp Co above bcc.", "In our tests on oxides, the gap in r²SCAN with a U missed measured ones by 0.5 eV on average, and was about as often too wide as too narrow.", "r²SCAN+U can choose the wrong magnetic order, or give one to a crystal that really has none."], "caution": "The crystal's structure or ground state is in some doubt; see the notes after the results.", "values": {"is_altermagnet": false, "largest_spin_moment_within_a_sphere_μB": 3.98, "best_other_order_less_best_altermagnet_meV_per_magnetic_atom": -6.2}, "structure": {"cell": {"a": 5.091, "b": 14.116, "c": 11.387}, "sites": [["Na", "8d", 0.2407, 0.2524, 0.1591], ["Fe", "8d", 0.2155, 0.0218, 0.6672], ["P", "8d", 0.1995, 0.3882, 0.9049], ["O", "8d", 0.0959, 0.411, 0.6173], ["O", "8d", 0.1441, 0.0299, 0.345], ["O", "8d", 0.2304, 0.2073, 0.3567], ["O", "8d", 0.2546, 0.3926, 0.038], ["F", "4c", 0, 0.4126, 0.25], ["F", "4c", 0, 0.8763, 0.25]], "relaxed_in": "r²SCAN+U (U = 2.5 eV on Fe)", "starting_structure": "a measured one from the Crystallography Open Database"}, "ground_state": {"method": "r²SCAN+U", "program": "dft", "energy_above_hull_meV_per_atom": 48, "magnetic_order": "antiferromagnetic"}, "notes_on_the_results": {"notes": ["In the calculated order, spins are parallel out to 2.89 Å, and opposed in all of the Fe–Fe pairs at 3.46 Å and in none at 4.44 Å. The real crystal's pattern can be another.", "It isn't an altermagnet, since a translation takes one spin's atoms to the other's, which makes the two spins' bands the same at every k-point. Of the orders that were searched, the best altermagnet lies 6.2 meV per Fe higher. That compares the best order of each sort on the structure and k-points of the search's rougher runs, and so leaves out what each gains by relaxing.", "The remaining notes are on the crystal's structure and ground state.", "The crystal lies 48 meV per atom above another structure of this formula, one from our own calculations in space group C2/c."]}}